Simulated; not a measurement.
{"formula": "Zr2Ga", "space_group": "I4/mcm", "property": "magnetic order and moments", "units": {"net spin moment": "μB per formula unit"}, "notes": ["The measured volume is a single paper's, mostly at room temperature, and other papers' can differ from it by 1 or 2%.", "A ground state's magnetic order is among collinear orders.", "A ground state's net spin moment is of the spins alone.", "A hybrid's magnetic order is among a few collinear orders from r²SCAN's search.", "The starting structure is a measured one from the Crystallography Open Database, with 6 atoms in the primitive cell.", "Each ground state has the lowest of a few collinear magnetic orders, which needn't be the real crystal's.", "A method without structure_from relaxed the crystal itself. Its time sums all of its runs on this crystal, with any search of magnetic orders. A method with structure_from starts from that ground state, whose runs its time leaves out, and so does one with relaxed_again_from, which then relaxes the crystal by its own method. Runs on elements and free atoms, which many crystals share, are mostly left out too. Machines differ, so like runs' times can differ severalfold. K-points are counted before symmetry."], "calculated": {"the local density approximation": [{"method": "LDA", "program": "our DFT code", "values": {"magnetic order": "none", "net spin moment": 0.0}, "volume_above_measured_percent": -6.0, "vCPU_hours": 0.19, "longest_run": "Our DFT code, LDA single point (6 atoms, 9×9×9 k-mesh): 44 s on 4 vCPUs (Intel Xeon)"}], "GGAs": [{"method": "BLYP", "program": "our DFT code", "values": {"magnetic order": "none", "net spin moment": 0.0}, "volume_above_measured_percent": 4.2, "vCPU_hours": 0.38, "longest_run": "Our DFT code, BLYP single point (12 atoms, 128 k-points, spin-polarised, light settings): 48 s on 4 vCPUs (Intel Xeon)"}, {"method": "PBE", "program": "VASP 6.6.1", "values": {"magnetic order": "none", "net spin moment": 0.0}, "volume_above_measured_percent": 0.5}, {"method": "PBE", "program": "our DFT code", "values": {"magnetic order": "none", "net spin moment": 0.0}, "volume_above_measured_percent": 0.4, "vCPU_hours": 0.14, "longest_run": "Our DFT code, PBE single point (12 atoms, 128 k-points, spin-polarised, light settings): 16 s on 4 vCPUs (Intel Xeon)"}, {"method": "PBEsol", "program": "our DFT code", "values": {"magnetic order": "none", "net spin moment": 0.0}, "volume_above_measured_percent": -3.3, "vCPU_hours": 0.2, "longest_run": "Our DFT code, PBEsol single point (12 atoms, 128 k-points, spin-polarised, light settings): 21 s on 4 vCPUs (Intel Xeon)"}, {"method": "PBEsol", "program": "VASP 6.6.1", "values": {"magnetic order": "none", "net spin moment": 0.0}, "volume_above_measured_percent": -3.3}, {"method": "revPBE", "program": "our DFT code", "values": {"magnetic order": "none", "net spin moment": 0.0}, "volume_above_measured_percent": 2.2, "vCPU_hours": 0.13, "longest_run": "Our DFT code, revPBE single point (12 atoms, 128 k-points, spin-polarised, light settings): 11 s on 4 vCPUs (Intel Xeon)"}, {"method": "RPBE", "program": "our DFT code", "values": {"magnetic order": "none", "net spin moment": 0.0}, "volume_above_measured_percent": 2.8, "vCPU_hours": 0.12, "longest_run": "Our DFT code, RPBE relaxation (6 atoms, 7×7×7 k-mesh, 7 steps): 8 s on 4 vCPUs (AMD EPYC)"}], "GGAs with dispersion forces": [{"method": "BEEF-vdW", "program": "VASP 6.6.1", "values": {"magnetic order": "none", "net spin moment": 0.0}, "volume_above_measured_percent": 0.9}, {"method": "optB86b-vdW", "program": "VASP 6.6.1", "values": {"magnetic order": "none", "net spin moment": 0.0}, "volume_above_measured_percent": -1.7}, {"method": "optB88-vdW", "program": "VASP 6.6.1", "values": {"magnetic order": "none", "net spin moment": 0.0}, "volume_above_measured_percent": -0.4}, {"method": "PBE+D3", "program": "our DFT code", "values": {"magnetic order": "none", "net spin moment": 0.0}, "volume_above_measured_percent": -3.2, "vCPU_hours": 0.16, "longest_run": "Our DFT code, PBE+D3 single point (6 atoms, 256 k-points, spin-polarised, light settings): 44 s on 4 vCPUs (Intel Xeon)"}, {"method": "rev-vdW-DF2", "program": "VASP 6.6.1", "values": {"magnetic order": "none", "net spin moment": 0.0}, "volume_above_measured_percent": -1.4}, {"method": "revPBE+D3", "program": "our DFT code", "values": {"magnetic order": "none", "net spin moment": 0.0}, "volume_above_measured_percent": -4.6, "vCPU_hours": 0.18, "longest_run": "Our DFT code, revPBE+D3 single point (6 atoms, 256 k-points, spin-polarised, light settings): 14 s on 4 vCPUs (Intel Xeon)"}, {"method": "rVV10", "program": "VASP 6.6.1", "values": {"magnetic order": "none", "net spin moment": 0.0}, "volume_above_measured_percent": 1.8}, {"method": "vdW-DF-cx", "program": "VASP 6.6.1", "values": {"magnetic order": "none", "net spin moment": 0.0}, "volume_above_measured_percent": -2.8}, {"method": "vdW-DF2", "program": "VASP 6.6.1", "values": {"magnetic order": "none", "net spin moment": 0.0}, "volume_above_measured_percent": 6.2}, {"method": "vdW-DF3-opt2", "program": "VASP 6.6.1", "values": {"magnetic order": "none", "net spin moment": 0.0}, "volume_above_measured_percent": -1.8}], "meta-GGAs": [{"method": "LAK", "program": "VASP 6.6.1", "qualified_as": {"magnetic order": "undecided", "net spin moment": "in its own antiferromagnetic order"}, "values": {"magnetic order": "antiferromagnetic", "net spin moment": 0.0}, "volume_above_measured_percent": 5.4}, {"method": "MS2", "program": "VASP 6.6.1", "values": {"magnetic order": "none", "net spin moment": 0.0}, "volume_above_measured_percent": -1.6}, {"method": "OFR2", "program": "VASP 6.6.1", "values": {"magnetic order": "none", "net spin moment": 0.0}, "volume_above_measured_percent": -1.6}, {"method": "revTPSS", "program": "VASP 6.6.1", "values": {"magnetic order": "none", "net spin moment": 0.0}, "volume_above_measured_percent": -2.3}, {"method": "r²SCAN", "program": "our DFT code", "values": {"magnetic order": "none", "net spin moment": 0.0}, "volume_above_measured_percent": -0.2, "vCPU_hours": 0.18, "longest_run": "Our DFT code, r²SCAN single point (6 atoms, 256 k-points, spin-polarised, light settings): 25 s on 4 vCPUs (Intel Xeon)"}, {"method": "r²SCAN", "program": "VASP 6.6.1", "values": {"magnetic order": "none", "net spin moment": 0.0}, "volume_above_measured_percent": -0.2}, {"method": "r²SCAN", "program": "ABINIT 10.8.3", "values": {"magnetic order": "none", "net spin moment": 0.0}, "volume_above_measured_percent": -0.3}, {"method": "r²SCAN+D3", "program": "our DFT code", "values": {"magnetic order": "none", "net spin moment": 0.0}, "volume_above_measured_percent": -1.8, "vCPU_hours": 0.16, "longest_run": "Our DFT code, r²SCAN+D3 single point (6 atoms, 256 k-points, spin-polarised, light settings): 18 s on 4 vCPUs (Intel Xeon)"}, {"method": "r²SCAN+D4", "program": "our DFT code", "values": {"magnetic order": "none", "net spin moment": 0.0}, "volume_above_measured_percent": -0.8, "vCPU_hours": 0.17, "longest_run": "Our DFT code, r²SCAN+D4 relaxation (6 atoms, 7×7×7 k-mesh, 7 steps): 44 s on 4 vCPUs (Intel Xeon)"}, {"method": "r²SCAN+rVV10", "program": "our DFT code", "values": {"magnetic order": "none", "net spin moment": 0.0}, "volume_above_measured_percent": -1.1, "vCPU_hours": 0.17, "longest_run": "Our DFT code, r²SCAN+rVV10 single point (6 atoms, 256 k-points, spin-polarised, light settings): 16 s on 4 vCPUs (Intel Xeon)"}, {"method": "r²SCAN-L", "program": "VASP 6.6.1", "values": {"magnetic order": "none", "net spin moment": 0.0}, "volume_above_measured_percent": -0.1}, {"method": "SCAN", "program": "VASP 6.6.1", "values": {"magnetic order": "none", "net spin moment": 0.0}, "volume_above_measured_percent": -0.8}], "hybrid functionals": [{"method": "B3LYP", "program": "our DFT code", "values": {"magnetic order": "none", "net spin moment": 0.0}, "volume_above_measured_percent": 2.4, "vCPU_hours": 0.77, "longest_run": "Our DFT code, B3LYP relaxation (6 atoms, 5×5×5 k-mesh, 5 steps): 2.2 min on 16 vCPUs (Intel Xeon)"}, {"method": "HSE06", "program": "our DFT code", "values": {"magnetic order": "none", "net spin moment": 0.0}, "volume_above_measured_percent": -0.1, "vCPU_hours": 0.56, "longest_run": "Our DFT code, HSE06 relaxation (6 atoms, 5×5×5 k-mesh, 4 steps): 85 s on 16 vCPUs (AMD EPYC)"}, {"method": "HSE06", "program": "VASP 6.6.1", "values": {"magnetic order": "none", "net spin moment": 0.0}, "volume_above_measured_percent": -0.1}, {"method": "HSE06+D3", "program": "our DFT code", "values": {"magnetic order": "none", "net spin moment": 0.0}, "volume_above_measured_percent": -5.3, "vCPU_hours": 0.47, "longest_run": "Our DFT code, HSE06+D3 relaxation (6 atoms, 5×5×5 k-mesh, 5 steps): 66 s on 16 vCPUs (AMD EPYC)"}, {"method": "HSEsol", "program": "our DFT code", "values": {"magnetic order": "none", "net spin moment": 0.0}, "volume_above_measured_percent": -2.7, "vCPU_hours": 0.52, "longest_run": "Our DFT code, HSEsol relaxation (6 atoms, 5×5×5 k-mesh, 5 steps): 75 s on 16 vCPUs (Intel Xeon)"}, {"method": "PBE0", "program": "our DFT code", "values": {"magnetic order": "none", "net spin moment": 0.0}, "volume_above_measured_percent": -0.3, "vCPU_hours": 1.2, "longest_run": "Our DFT code, PBE0 relaxation (6 atoms, 5×5×5 k-mesh, 4 steps): 3.8 min on 16 vCPUs (Intel Xeon)"}, {"method": "r²SCAN0", "program": "our DFT code", "values": {"magnetic order": "none", "net spin moment": 0.0}, "volume_above_measured_percent": -0.4, "vCPU_hours": 0.64, "longest_run": "Our DFT code, r²SCAN0 relaxation (6 atoms, 5×5×5 k-mesh, 4 steps): 1.7 min on 16 vCPUs (Intel Xeon)"}, {"method": "r²SCANh", "program": "our DFT code", "values": {"magnetic order": "none", "net spin moment": 0.0}, "volume_above_measured_percent": -0.2, "vCPU_hours": 0.58, "longest_run": "Our DFT code, r²SCANh relaxation (6 atoms, 5×5×5 k-mesh, 4 steps): 89 s on 16 vCPUs (AMD EPYC)"}]}, "without_a_value": [{"methods": ["AM05 in VASP"], "why": "It gave no result. The electrons did not reach self-consistency."}]}